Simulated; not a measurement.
{"material": "amorphous Si₉₃Al₇ oxide", "family": "silicate glasses and oxynitrides", "design": {"base": "Si", "second": "Al", "second_percent": 7, "third": null, "third_percent": 0, "fourth": null, "fourth_percent": 0, "nitrogen": 0}, "nominal_atomic_percent": {"Al": 2.36, "O": 66.27, "Si": 31.37}, "method": "The learned potential PET-MAD-S 1.6 cooled 6 melts of about 100 atoms (starting temperature 4400 to 4500 K) at 96 to 99 K/ps, with its pressure corrected to DFT's, to 45% of their starting temperature, and then to 300 K in a few ps. r²SCAN+rVV10 then relaxed each glass's atoms and volume at 0 K. Springs kept the hot anions from pairing. So fast a quench leaves more disorder than a real glass has, and the composition may really crystallise or unmix. VASP then calculated the cells in r²SCAN+rVV10 at one k-point, without spin. A cell counts as relaxed if no force is over 0.15 eV/Å. A learned potential proposes how the ions follow a strain or a field, and directions in which it slides are pinned. That can leave one cell's modulus a fifth too high. The moduli are Voigt's averages, an upper bound. Neighbours are counted within 1.32 times the cation's usual distance to its three nearest anions, and their means are over the cations. The mean bond length averages each kind of bond's median. The formation energy is from the elements' crystals and molecules, whose runs had their own cutoff and k-meshes, with no correction. The electrons' responses are plain r²SCAN's. The spectrum is of independent electrons on a finer mesh, with the empty bands raised by HSE06's shift. Tauc's line is fitted where α is 30,000 to 200,000 per cm, and no gap is given where it ends well below the cells' lowest transitions. The index is at 633 nm, from ε∞ in a finite field, with that spectrum's dispersion.", "check_against_measurements": {"summary": "Against measurements on dense films and bulk glasses of oxides and oxynitrides, this method's mean error, and its root-mean-square error in a change, were: density 1% low and 5% (45 cases); Young's modulus 18% low and 21% (29 cases); index 1% high and 3% (34 cases); dielectric constant κ 3% low and 37% (76 cases); Tauc gap 13% low and 23% (31 cases, and 1 with no value). Over amorphous materials of all sorts, they were 1% high and 2% for 50 bond lengths, and 1% high and 13% for 53 coordination numbers. No formation energy or thermal conductivity was compared.", "properties": {"density": {"bar": "met", "least_change_taken_as_resolved": "12%"}, "Young's modulus": {"bar": "missed, with an error in a change of 21% (23% among films), against a bar of 11% and 64% for predicting no change", "least_change_taken_as_resolved": "26%"}, "refractive index": {"bar": "missed, with an error in a change of 4.1% among films, against a bar of 3.5% and 19% for predicting no change", "least_change_taken_as_resolved": "7%"}, "dielectric constant κ": {"bar": "missed, with an error in a change of 37% (45% among films), against a bar of 15% and 90% for predicting no change", "least_change_taken_as_resolved": "57%"}, "Tauc gap": {"bar": "missed, with an error in a change of 23%, against a bar of 9% and 39% for predicting no change", "least_change_taken_as_resolved": "26%"}, "mean bond length": {"bar": "missed, with an error in a change of 2.7% among films, against a bar of 2% and 22% for predicting no change", "least_change_taken_as_resolved": "4%"}, "mean coordination number": {"bar": "missed, with an error in a change of 13% (15% among films), against a bar of 10% and 69% for predicting no change", "least_change_taken_as_resolved": "17%"}}}, "density_g_per_cm3": {"mean": 2.275, "standard_error": 0.025, "cells": 6}, "youngs_modulus_gpa": {"mean": 72.177, "standard_error": 2.441, "cells": 6}, "refractive_index": {"mean": 1.484, "standard_error": 0.004, "cells": 4}, "static_dielectric_constant": {"mean": 4.019, "standard_error": 0.064, "cells": 4}, "tauc_gap_ev": {"mean": 7.493, "standard_error": 0.097, "cells": 4}, "mean_coordination": {"mean": 3.99, "standard_error": 0.006, "cells": 6}, "mean_bond_length_angstrom": {"mean": 1.628, "standard_error": 0.002, "cells": 6}, "formation_energy_ev_per_atom": {"mean": -2.965, "standard_error": 0.005, "cells": 6}, "reuss_lower_bound_on_youngs_modulus_gpa": 61.377, "neighbours": {"Al": {"O": {"number": 3.857, "median_distance_angstrom": 1.73}}, "O": {"Al": {"number": 0.136, "median_distance_angstrom": 1.73}, "Si": {"number": 1.894, "median_distance_angstrom": 1.62}}, "Si": {"O": {"number": 4.0, "median_distance_angstrom": 1.62}}}, "spectrum": {"note": "Near and below the gap it includes the defect states that so fast a quench leaves.", "photon_energy_ev": [6.5, 7.0, 7.5, 8.0, 8.5, 9.0, 9.5, 10.0, 10.5], "epsilon_2": [0.001, 0.005, 0.02, 0.065, 0.176, 0.32, 0.558, 0.807, 1.108]}, "notes_on_the_results": {"remarks": ["HSE06's highest filled and lowest empty levels at Γ, which may be a defect's, lie 6.92, 6.11, 6.46, 6.65 eV apart in the cells. It puts the six levels on each side of the gap 1.15 eV further apart, on average, than r²SCAN does.", "Tauc's line is fitted to the cells' mean r²SCAN spectrum of independent electrons, raised by that much, where α is 30,000 to 200,000 cm⁻¹. α first reaches 10,000 cm⁻¹ at 7.80 eV and 100,000 cm⁻¹ at 9.20 eV.", "The cells' own indices are 1.491, 1.490, 1.473, 1.483, and those cells' mean density is 2.309 g/cm³."]}, "run_times": ["melt and quench on the learned potential PET-MAD-S 1.6 (with VASP's single points, to correct its pressure), 6 runs (98 to 101 atoms): 4,573 to 7,019 s each on 4 vCPUs (AMD EPYC).", "r²SCAN+rVV10 relaxation in VASP, 6 runs (98 to 101 atoms): 194 to 429 s each on 16 vCPUs (AMD EPYC, Intel Xeon).", "r²SCAN response to a field in VASP, 4 runs (98 to 101 atoms): 795 to 1,609 s each on 16 vCPUs (AMD EPYC).", "r²SCAN+rVV10 force constants in VASP, 4 runs (98 to 101 atoms): 431 to 676 s each on 16 vCPUs (AMD EPYC, Intel Xeon).", "r²SCAN+rVV10 elastic constants in VASP, 6 runs (98 to 101 atoms): 704 to 1,877 s each on 16 vCPUs (AMD EPYC).", "HSE06 levels in VASP, 4 runs (98 to 101 atoms): 101 to 194 s each on 16 vCPUs (AMD EPYC, Intel Xeon).", "r²SCAN optical spectrum in VASP, 4 runs (98 to 101 atoms): 331 to 702 s each on 16 vCPUs (AMD EPYC, Intel Xeon).", "r²SCAN response to a field in VASP (again, by damped steps, as the Born charges had missed their sum rule), 3 runs (98 to 100 atoms): 1,915 to 2,421 s each on 16 vCPUs (AMD EPYC)."]}